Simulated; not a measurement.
{"formula": "Pb6B10O21", "space_group": "P-1", "property": "point defect", "of": {"defect": "Si on B's site", "site": ["B", "2i", 0.4444, 0.5672, 0.796]}, "method": {"name": "r²SCAN supercell at one k-point, searched from several starting structures in PBEsol, corrected for its size, and set against HSE06's band edges", "program": "VASP 6.6.1, with our DFT code for the band edges and the permittivity, and pydefect 0.10.1 for the correction"}, "notes": ["Only the nearest neighbours are listed, so longer bonds may be left out. In such a compound of Pb, HSE06's gap may be too wide as well as too narrow, and the levels' depths err with it. The edges' error also passes into the formation energies of charged states, and of those with a shallow or localised carrier.", "The remaining notes are on the crystal's structure and ground state.", "The gap in r²SCAN is typically 20 to 30% too narrow, by our tests.", "With spin–orbit coupling a gap in r²SCAN is usually too narrow, so it needn't be nearer the real one than the gap without."], "caution": "Some of these results are doubtful; see the notes after them.", "structure": {"cell": {"a": 6.848, "b": 7.007, "c": 11.185, "alpha": 82.92, "beta": 78.3, "gamma": 61.16}, "sites": [["Pb", "2i", 0.0344, 0.7608, 0.5898], ["Pb", "2i", 0.241, 0.2638, 0.064], ["Pb", "2i", 0.3438, 0.1433, 0.6986], ["B", "2i", 0.1674, 0.5344, 0.2979], ["B", "2i", 0.2179, 0.869, 0.9451], ["B", "2i", 0.2768, 0.8255, 0.2415], ["B", "2i", 0.4444, 0.5672, 0.796], ["B", "2i", 0.4727, 0.3291, 0.4272], ["O", "1a", 0, 0, 0], ["O", "2i", 0.0312, 0.4816, 0.7112], ["O", "2i", 0.1135, 0.7674, 0.2938], ["O", "2i", 0.2328, 0.0375, 0.2379], ["O", "2i", 0.2455, 0.4286, 0.4179], ["O", "2i", 0.2604, 0.6828, 0.8919], ["O", "2i", 0.3519, 0.4227, 0.2002], ["O", "2i", 0.3717, 0.6641, 0.6739], ["O", "2i", 0.3737, 0.9359, 0.9455], ["O", "2i", 0.4475, 0.7778, 0.471], ["O", "2i", 0.4989, 0.6697, 0.2001]], "relaxed_in": "r²SCAN", "starting_structure": "a measured one from the Crystallography Open Database"}, "values": {"host_band_gap_eV": 4.36, "stable_charges": [1, 0, -1], "transition_levels": [{"charges": "+1/0", "above_valence_band_eV": 3.31, "below_conduction_band_eV": 1.05, "kind": "electron localised at the defect"}, {"charges": "0/-1", "above_valence_band_eV": null, "below_conduction_band_eV": null}], "formation_energy_with_fermi_level_at_valence_band_top_eV": {"+1": -1.34, "0": 1.97, "-1": 6.05}, "formation_energy_with_fermi_level_in_mid_gap_eV": 0.84, "growth_for_these_energies": {"favours_the_defect": "most", "chemical_potentials_from_elements_at_0_K_eV": {"Si": -3.93, "B": -2.65}, "in_equilibrium_with": ["elemental Pb", "solid Pb₂B₂O₅ from the Materials Project", "solid PbB₄O₇ from the Materials Project", "solid PbSiO₃ from the Materials Project"]}, "unpaired_electrons": {"+1": 0, "0": 1, "-1": 0}, "capture_of_a_carrier": {"charge_before": 0, "captures": "hole", "zero_phonon_line_eV": 3.31, "relaxation_energy_eV": 1.11, "mean_phonon_energy_meV": 43, "huang_rhys_factor": null, "classical_barrier_to_nonradiative_capture_eV": 1.08, "emission_peak_if_radiative_eV": 2.19, "emission_width_at_300_K_eV": 0.62}}, "ground_state": {"method": "r²SCAN", "program": "our DFT code", "energy_above_hull_meV_per_atom": 1, "magnetic_order": "none"}, "notes_on_the_results": {"notes": ["Charges from +1 to −1 were calculated, in a supercell of 111 atoms whose images lie 11.9 Å apart. There, at one mean-value k-point, away from Γ, VASP relaxed 13 defect structures with PBEsol, and then, with r²SCAN, the best at each charge that the defect held. A relaxation stops, often at its first step in the second functional, once it is predicted to gain under 4 meV more in the first or 8 meV in the second, and that gain is counted. One that runs out of steps may have up to 50 meV left. The size correction (after Kumagai and Oba) uses a static permittivity taken as 10.6 to 19.3 by axis. In our DFT code's perturbation theory with r²SCAN a polar vibration is too near zero in frequency to fix the permittivity, and that vibration is taken as real and very soft. Of three sites it is on the one that is lowest at a charge of +1, by 0.13 and 1.45 eV in PBEsol. Its other charges were started only there, and on another site its levels may differ. Of the five sites that B has, only three were calculated.", "Aligned by the mean electrostatic potential, HSE06's valence-band top lies 0.52 eV below r²SCAN's, and its conduction-band bottom 0.23 eV above r²SCAN's, whose gap is 3.62 eV with the supercell's settings. These values leave out spin–orbit coupling, which narrows the ground state's gap by 0.22 eV. Unless it is said below, a deep level stays put while those edges move, so its depth changes by that edge's shift.", "At the level (+1/0) the electron is localised on a single Pb (one with 3 O neighbours). Its energy is taken from the orbital that it fills, in the distorted cell with that orbital empty, since r²SCAN would spread it out, and moves with the conduction-band bottom from r²SCAN to HSE06. The level (0/−1) isn't settled, since if the localised electron comes out too deep, it comes out too near the conduction band. The crossing (+1/−1) doesn't depend on that, and lies 3.69 eV above the valence-band top.", "At a charge of +1, it has 4 O at 1.61 to 1.64 Å, where B had 4 O at 1.44 to 1.51 Å. At a charge of −1, it has 4 O at 1.61 to 1.64 Å, where B had 4 O at 1.44 to 1.51 Å. At a charge of 0 the defect has the localised electron. 52% of its orbital is on one Pb, with 15% on another Pb nearby. The first Pb's 3 bonds to O, of 2.32 to 2.61 Å, lengthen by between 0.02 and 0.57 Å. The Pb moves 0.52 Å relative to those neighbours.", "These energies put the crystal 1 meV per atom above its competing phases of other formulas, which is within the functional's error, so it is taken as level with them, which narrows the chemical potentials' range or fixes them.", "At a charge of 0 the defect can capture a hole from the valence-band top, which frees 3.31 eV. The atoms then move, by 8.8 amu^½ Å in mass-weighted distance, and give 1.11 eV to phonons, so the emission peaks at 2.19 eV. Of that relaxation, 0.30 eV is the correction for the cell's size, mostly for the ions' polarisation beyond it. The motion and its forces are only those within the cell. By the forces that set off that motion, the phonons' mean energy is 43 meV, and so the Huang–Rhys factor is 26. That makes the band 0.51 eV wide at half its height in the cold, and 0.62 eV at 300 K. The two states' parabolas cross 1.1 eV up, which is the classical barrier to capture without light. Any error in HSE06's gap passes into these energies. Stiff modes rule the phonons' mean energy, and far softer ones the atoms' motion, so that Huang–Rhys factor can't be trusted. The hole is taken from its band's edge, though by this method it first traps itself in this crystal, by 0.44 eV, which would lower the zero-phonon line by as much. In our tests in GaN, this method's emission peaks were 0.15 to 0.9 eV too low.", "By this method an electron also traps itself in the perfect crystal, by 0.71 eV, so no more than the rest of its depth binds it to the defect.", "These numbers aren't settled, and are only for information. Counted from the valence-band top, the runs put the level (0/−1) at 4.08 eV.", "O₂ is taken as no richer than at 1000 K and 1 bar, and all else is at 0 K. With the Fermi level less than 1.34 eV above the valence-band top its energy is below zero, so it would form until it had pushed the Fermi level back."], "on_the_method": {"known_error": "Twenty donors' levels were 0.15 eV from measured ones on average, but the seven deeper than 0.1 eV were 0.4 off and the worst 1.4; formation energies were 0.5 eV off for Schottky and Frenkel pairs, nearly all in halides, and a like calculation of neutral oxygen vacancies was 0.8 eV off."}}, "run_times": {"this_property": ["Our DFT code, r²SCAN single point (37 atoms, 24 k-points): 6 s on 16 vCPUs (AMD EPYC).", "Our DFT code, HSE06 single point with band energies (37 atoms, 18 k-points, bands at 3 k-points): 3.5 min on 16 vCPUs (AMD EPYC).", "Our DFT code, r²SCAN single point with band energies (37 atoms, 48 k-points, bands at 4 k-points): 16 s on 16 vCPUs (AMD EPYC).", "Our DFT code, r²SCAN DFPT Γ-point phonons, permittivity and Born charges with their ground state (37 atoms, 24 k-points, further k-points of its own for the field's response): 2.1 min on 16 vCPUs (Intel Xeon).", "pydefect, finite-size charge corrections, 20 runs: 2 to 6 s each on 4 vCPUs (AMD EPYC), summing to 58 s.", "Its runs, timed or not, include those on the perfect crystal, and any on an element, but not those behind its hull of competing phases."]}}